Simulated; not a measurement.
{"formula": "Y4MgGa3", "space_group": "P4/mmm", "property": "relaxed structure and formation energy", "method": {"name": "r²SCAN", "program": "dft", "known_error": "On alloys and other crystals with few anions or none in our tests, it missed measured formation enthalpies by 0.05 eV per atom and volumes by 1.5% on average. Its competing phases and elements may have used any of our builds. Put on one zero, their energies agreed within 0.13 meV per atom in nine of ten, but about one magnetic run in fifty ended in another state."}, "notes": ["A learned potential took the relaxation's first steps, and DFT finished it. No distortion of lower symmetry was looked for, except any that an order of spins or orbitals brings, so the crystal may be unstable against one.", "The hull is built from a list of measured and predicted phases of these elements, in the same method. Most of those were relaxed by a learned potential and then loosely by DFT, which in a few left the potential's cell as it was.", "In our tests the cohesive energies of 22 transition metals missed by 0.4 eV per atom on average, and a compound carries its elements' errors in proportion.", "The states at the Fermi level are averaged over about 0.1 eV.", "A label such as Ga1 counts that element's sites, in the structure's order.", "The formation energy is relative to hcp Y (ferromagnetic in r²SCAN, unlike the real metal; the moments lower that metal by about 40 meV per Y atom), hcp Mg and α-Ga.", "Our list of phases has no other structure of this formula, so none was compared."], "structure": {"cell": {"a": 5.104, "c": 7.232}, "sites": [["Y", "4i", 0, 0.5, 0.2577], ["Mg", "1a", 0, 0, 0], ["Ga", "1b", 0, 0, 0.5], ["Ga", "1c", 0.5, 0.5, 0], ["Ga", "1d", 0.5, 0.5, 0.5]], "relaxed_in": "r²SCAN", "before_relaxation": {"source": "a calculated one from the Alexandria database", "space_group": "P4/mmm", "cell": {"a": 5.128, "c": 7.216}, "sites": [["Y", "4i", 0, 0.5, 0.257], ["Mg", "1a", 0, 0, 0], ["Ga", "1b", 0, 0, 0.5], ["Ga", "1c", 0.5, 0.5, 0], ["Ga", "1d", 0.5, 0.5, 0.5]]}}, "values": {"formation_energy_eV_per_atom": -0.519, "energy_above_hull_meV_per_atom": 107, "cohesive_energy_eV_per_atom": 3.86, "band_gap_eV": 0.0, "states_at_fermi_level_per_eV_per_atom": 0.56, "unenhanced_sommerfeld_coefficient_mJ_per_K2_per_mol_of_atoms": 1.31, "density_g_per_cm3": 5.19, "volume_Å3_per_atom": 23.55, "magnetic_order": "none", "dimensions_of_bonding": 3, "is_polar": false, "nearest_neighbours_Å": {"Y–Ga": 3.1, "Y–Mg": 3.16}, "neighbours": {"Y": "6 Ga (4 at 3.10 and 2 at 3.16 Å), 2 Mg at 3.16 Å and 5 Y (1 at 3.50 and 4 at 3.61 Å)", "Mg": "8 Y at 3.16 Å", "Ga1": "8 Y at 3.10 Å [cube]", "Ga2": "8 Y at 3.16 Å", "Ga3": "8 Y at 3.10 Å [cube]"}, "shortest_distances_of_other_pairs_Å": {"Mg–Ga": 3.61, "Ga–Ga": 3.61}, "lowest_mixture_of_other_formulas": [{"formula": "Y3Ga2", "space_group": "I4/mcm", "share_of_atoms": 0.625, "formation_energy_eV_per_atom": -0.653, "structure_is_from": "the Materials Project"}, {"formula": "YMgGa", "space_group": "P-62m", "share_of_atoms": 0.375, "formation_energy_eV_per_atom": -0.58, "structure_is_from": "the Materials Project"}], "energy_above_that_mixture_meV_per_atom": 107}, "notes_on_the_results": {"notes": ["No lower state came from starting with parallel or opposed spins."]}, "run_times": {"relaxation_and_ground_state": ["The learned potential PET-MAD, first guess at the structure, which DFT may not use (8 atoms): 9 s on 4 vCPUs (AMD EPYC).", "r²SCAN single point, 12 runs: from 6 s (8 atoms, 245 k-points, light settings) to 22 s (16 atoms, 100 k-points, spin-polarised, light settings) on 4 vCPUs (AMD EPYC), summing to 2.9 min.", "r²SCAN relaxation (8 atoms, 192 k-points, 4 steps): 11 s on 4 vCPUs (AMD EPYC).", "r²SCAN single point with band energies (8 atoms, 256 k-points, bands at 138 k-points): 8 s on 16 vCPUs (AMD EPYC).", "Together these used 15 vCPU-minutes."]}}